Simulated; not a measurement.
{"formula": "MgGa8Al2", "space_group": "P-1", "property": "plasma frequency and Fermi velocity", "method": {"name": "r²SCAN", "program": "The DFT code and BoltzTraP2 26.3.1", "known_error": "In our tests on 28 metals, its plasma frequencies missed the measured ones by 13% in the median and were mostly too high, most of all in the magnets Fe and FeSn, at 1.7 and 2.6 times the measured."}, "notes": ["BoltzTraP2 interpolated the bands from 12286 irreducible k-points. The sums over the Fermi surface are at 300 K, without spin–orbit coupling. The plasma frequency is Drude's, unscreened. All electrons are taken to have one mean free path λ, which isn't calculated. Correlations that make electrons heavier are left out.", "The remaining notes are on the crystal's structure and ground state.", "The crystal's structure is within 0.1 Å of space group C2/m."], "caution": "Some of these results are doubtful; see the notes after them.", "structure": {"cell": {"a": 3.843, "b": 6.864, "c": 7.838, "alpha": 74.5, "beta": 76.21, "gamma": 90.05}, "sites": [["Mg", "1a", 0, 0, 0], ["Ga", "2i", 0.0981, 0.4231, 0.807], ["Ga", "2i", 0.1794, 0.8945, 0.6392], ["Ga", "2i", 0.3498, 0.8228, 0.2993], ["Ga", "2i", 0.45, 0.2963, 0.0997], ["Al", "2i", 0.2785, 0.3765, 0.443]], "relaxed_in": "r²SCAN", "starting_structure": "a calculated one from the Alexandria database"}, "values": {"plasma_frequency_eV": 8.26, "rms_fermi_velocity_1e5_m_per_s": 11.3, "resistivity_times_mean_free_path_1e-16_ohm_m2": 8.64, "lowest_plasma_frequency_eV": 7.69, "highest_plasma_frequency_eV": 8.87, "resistivity_times_mean_free_path_along_best_axis_1e-16_ohm_m2": 7.8, "resistivity_times_mean_free_path_along_worst_axis_1e-16_ohm_m2": 9.66}, "ground_state": {"method": "r²SCAN", "program": "dft", "energy_above_hull_meV_per_atom": 108, "magnetic_order": "none"}, "notes_on_the_results": {"notes": ["The plasma frequency is 8.87 eV at 3° from a, 8.16 at 4° from b and 7.69 at 5° from the normal to the ab plane, with a root mean square of 8.26. On their own k-mesh, these sums have 0.36 states per eV and atom at the Fermi level.", "The resistivity times λ is 7.80 × 10⁻¹⁶ Ω m² at 3° from a, 8.66 at 3° from b and 9.66 at 4° from the normal to the ab plane, with a harmonic mean of 8.64.", "These figures aren't quite converged: between the two densest k-meshes that were used, the lowest, the middle and the highest plasma frequency differ by 0.29, 0.35 and 0.24 eV, and their root mean square by 4%."]}, "run_times": {"this_property": ["r²SCAN single point with band energies, 16 runs (11 atoms, 250 k-points): from 13 s (bands at 211 k-points) to 55 s (bands at 2,048 k-points) on 16 vCPUs (AMD EPYC), summing to 9.2 min.", "BoltzTraP2, band interpolation and Boltzmann transport, 3 runs (11 atoms, 9 bands): from 14 s (211 irreducible k-points) to 32 s (1,541 irreducible k-points) on 4 vCPUs (AMD EPYC), summing to 64 s.", "BoltzTraP2, band interpolation and Boltzmann transport, 2 runs (11 atoms, 9 bands): 67 s (4,456 irreducible k-points) and 7.7 min (12,286 irreducible k-points) on 32 vCPUs.", "Together these used 7.2 vCPU-hours."]}}